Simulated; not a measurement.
{"formula": "LuSeBr", "space_group": "Pmmn", "property": "electric field gradients and quadrupole couplings", "method": {"name": "r²SCAN+rVV10", "program": "dft", "known_error": "In our tests on 74 crystals, 83 quadrupole couplings of various elements lay typically 10% from the measured ones, and within 25% four times in five, though small ones can be far off."}, "notes": ["The gradients are for atoms at rest. Vzz is the tensor's principal value of largest size. A coupling is the size of eQVzz/h, for the isotope's tabulated quadrupole moment Q (Stone, IAEA, INDC(NDS)-0833, 2021).", "Spin–orbit coupling is left out, which can move the gradients at and beside Lu. In our tests it moved some heavy elements' by next to nothing, and Bi's in Bi₂Se₃ by over half.", "The remaining notes are on the crystal's structure and ground state.", "The gap in r²SCAN+rVV10 is typically 20 to 30% too narrow, by our tests."], "values": {"sites": {"Lu": {"Vzz_1e21_V_per_m2": 3.39, "asymmetry": 0.76, "isotope": "175Lu", "quadrupole_coupling_size_MHz": 286, "highest_NQR_line_MHz": 57.6}, "Se": {"Vzz_1e21_V_per_m2": 2.85, "asymmetry": 0.16}, "Br": {"Vzz_1e21_V_per_m2": -10.8, "asymmetry": 0.35, "Vzz_axis": "along b", "isotope": "79Br", "quadrupole_coupling_size_MHz": 80.4, "highest_NQR_line_MHz": 41.0}}}, "structure": {"origin_choice": 2, "cell": {"a": 3.986, "b": 5.524, "c": 7.901}, "sites": [["Lu", "2a", 0.25, 0.25, 0.1399], ["Se", "2b", 0.25, 0.75, 0.109], ["Br", "2b", 0.25, 0.75, 0.6207]], "relaxed_in": "r²SCAN+rVV10", "starting_structure": "a calculated one from the Alexandria database"}, "ground_state": {"method": "r²SCAN+rVV10", "program": "dft", "energy_above_hull_meV_per_atom": 0, "magnetic_order": "none"}, "notes_on_the_results": {"notes": ["By Löwdin's projections, Br's p orbital along the axis of Vzz holds 1.84 electrons, and the two across it 1.75 each on average. These counts move charge from anions to cations, so they compare only between sites with like neighbours, and to about 0.03 electron. In our tests an imbalance of under 0.2 electron followed the gradient poorly."]}, "run_times": {"this_property": ["r²SCAN+rVV10 single point with electric field gradients (6 atoms, 210 k-points): 23 s on 4 vCPUs (Intel Xeon).", "r²SCAN+rVV10 single point (6 atoms, 210 k-points): 14 s on 4 vCPUs (AMD EPYC).", "Together these used 2.5 vCPU-minutes."]}}